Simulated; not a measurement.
{"formula": "VCrInC", "space_group": "P-3m1", "property": "Bader charges", "method": {"name": "r²SCAN, with Bader's analysis of the density", "program": "our DFT code", "known_error": "In our tests on over 100 crystals, our DFT code's and VASP's mean charges of an element differed by 0.01 e in the median, and by about 0.3 e at most, in perchlorates, where our DFT code's match a calculation with all the electrons."}, "notes": ["Sites are numbered by element in the order of the structure's list, and are given only where an element's atoms differ by 0.05 e or more.", "A Bader charge is not an oxidation state: in a salt it's usually smaller, and in an alloy it also counts how the atoms share the space.", "Our own script averages the atoms' charges, and gives any maximum of the density on a bond between two like atoms of a non-metal or metalloid to those atoms.", "Electrons between the atoms, as in an electride, count as an atom's unless the density has a maximum there.", "The remaining notes are on the crystal's structure and ground state.", "r²SCAN puts the magnetic metals Cr, Fe and Co too low in energy beside many of their compounds, so one that has been made can seem unstable, most of all where that element is among its competing phases.", "r²SCAN can give a metal moments that are too large, or that the real one lacks, and can choose the wrong order."], "values": {"mean_charges_e": {"V": 1.19, "Cr": 1.03, "In": -0.46, "C": -1.76}, "charges_of_unlike_sites_e": {"C1": -1.88, "C2": -1.64}, "mean_basin_volumes_Å3": {"V": 10.2, "Cr": 10.4, "In": 22.2, "C": 11.2}}, "structure": {"cell": {"a": 3.05, "c": 13.397}, "sites": [["V", "2d", "1/3", "2/3", 0.0764], ["Cr", "2d", "1/3", "2/3", 0.4258], ["In", "2d", "1/3", "2/3", 0.7497], ["C", "1a", 0, 0, 0], ["C", "1b", 0, 0, 0.5]], "relaxed_in": "r²SCAN", "starting_structure": "a calculated one from the Open Quantum Materials Database"}, "ground_state": {"method": "r²SCAN", "program": "our DFT code", "energy_above_hull_meV_per_atom": 71, "magnetic_order": "antiferromagnetic"}, "run_times": {"this_property": ["Our DFT code, r²SCAN single point with Bader charges (16 atoms, 512 k-points, spin-polarised): 42 s on 16 vCPUs (Intel Xeon)."]}}